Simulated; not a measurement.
{"formula": "BaMgSn", "space_group": "Pnma", "property": "refractive index and optical absorption", "method": {"name": "r²SCAN with spin–orbit coupling, by independent particles, with the shift that would give HSE06's gap without the coupling, and without excitons, local fields or phonons", "program": "dft", "known_error": "In our tests it missed 15 measured gaps of compounds of Tl, Pb or Bi by 0.4 eV on average, mostly too low, and eight refractive indices were 4% too high."}, "notes": ["Each transition is smeared by 0.1 eV, which limits how well an onset is placed.", "The remaining notes are on the crystal's structure and ground state.", "The ground state's two gaps alone don't show whether spin–orbit coupling has inverted the bands.", "With spin–orbit coupling a gap in r²SCAN is usually too narrow, unless the bands are inverted, so it needn't be nearer the real one than the gap without."], "caution": "The crystal's structure or ground state is in some doubt; see the notes after the results.", "values": {"refractive_index_at_long_wavelengths": 5.16, "electronic_permittivity": 26.6, "refractive_index_at_589_nm": 4.01, "refractive_index_at_589_nm_by_polarisation": {"along a": 4.28, "along b": 3.68, "along c": 4.05}, "birefringence_at_long_wavelengths": 1.217, "birefringence_at_589_nm": 0.596, "abbe_number": null, "onset_of_direct_absorption_at_1_per_μm_eV": 0.23, "onset_above_band_gap_eV": 0.14, "onset_of_direct_absorption_at_10_per_μm_eV": 1.05, "direct_absorption_at_589_nm_per_μm": 59, "efficiency_of_an_ideal_solar_cell_0.5_μm_thick_by_direct_absorption_percent": 0.2}, "structure": {"cell": {"a": 8.607, "b": 5.102, "c": 8.881}, "sites": [["Ba", "4c", 0.0056, 0.25, 0.1912], ["Mg", "4c", 0.1513, 0.25, 0.5733], ["Sn", "4c", 0.2937, 0.25, 0.898]], "relaxed_in": "r²SCAN", "starting_structure": "a calculated one from the Open Quantum Materials Database"}, "ground_state": {"method": "r²SCAN", "program": "dft", "energy_above_hull_meV_per_atom": 27, "magnetic_order": "none"}, "notes_on_the_results": {"notes": ["Every transition is moved up by 0.03 eV, which without the coupling would make the least direct gap 0.29 eV, as in HSE06. The coupling narrows r²SCAN's least direct gap by 0.09 eV, to 0.17 eV, which the shift makes 0.20 eV. It narrows r²SCAN's band gap by 0.12 eV, and the same change turns the 0.21 eV in HSE06 into 0.09 eV.", "Some polarisation reaches 1 per μm at 0.20 eV, and at 0.32 eV all of them do, a spread of 0.12 eV. By axis, it is first reached at 0.32 eV along a, 0.20 eV along b and 0.23 eV along c.", "Up to 7 eV, the mean ε₂, smoothed by 0.1 eV, has peaks of 10 at 0.4 eV and 22 at 2.1 eV.", "Light of 589 nm lies above the direct gap, so the index there is the real part of a complex one, which we haven't tested and which can change fast with the wavelength. The mean index doesn't rise from 656 nm to 486, where it is 4.27 and 3.36, so it has no Abbe number.", "Sunlight (AM1.5G) offers 69.0 mA/cm² above the band gap of 0.09 eV, of which a film 500 nm thick on a mirror, with no reflection at its front, absorbs 68.7 by direct transitions. With only the radiative loss of a perfect absorber with that gap, a film's efficiency would be 0.2%.", "Without the coupling, by the same functional and shift, absorption would reach 1 per μm at 0.29 eV, which is 0.08 eV above its band gap of 0.21 eV; the spread between polarisations would be 0.12 eV; at 589 nm the absorption would be 59 per μm and the index 4.05; a film's efficiency would be 1.7%.", "The onsets share the error of HSE06's gap. In our tests on 27 semiconductors to which it gave under 1 eV, HSE06 missed the measured gap by 0.2 eV on average.", "The remaining notes are on the crystal's structure and ground state.", "The crystal lies 27 meV per atom above another structure of this formula, in space group P4/nmm.", "In r²SCAN, a gap as narrow as this crystal's is often half the real one, or less."]}, "run_times": {"this_property": ["r²SCAN single point (12 atoms, 24 k-points): 10 s on 4 vCPUs (AMD EPYC).", "HSE06 single point with band energies, 4 runs (12 atoms, 54 k-points): from 31 s (bands at 6 k-points) to 44 s (bands at 9 k-points) on 16 vCPUs (AMD EPYC), summing to 2.5 min.", "r²SCAN+SOC single point with band energies (12 atoms, 54 k-points, with a search for the band edges over many further k-points): 35 s on 16 vCPUs (AMD EPYC).", "r²SCAN+SOC ground state and band symmetries (12 atoms, 96 k-points): 3.5 min on 16 vCPUs (AMD EPYC).", "r²SCAN+SOC single point with independent-particle optics (12 atoms, 225 k-points, 1,800-point k-mesh for the optics, 312 bands): 14 min on 16 vCPUs (AMD EPYC).", "r²SCAN single point with independent-particle optics (12 atoms, 225 k-points, 1,800-point k-mesh for the optics, 156 bands): 1.8 min on 16 vCPUs (AMD EPYC).", "r²SCAN single point with independent-particle optics (12 atoms, 90 k-points, 45-point k-mesh for the optics, 156 bands, k·p interpolation between the k-points): 51 s on 4 vCPUs (AMD EPYC).", "Together these used 6.0 vCPU-hours."]}}